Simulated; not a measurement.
{"formula": "CeNiUO6", "space_group": "P-31c", "property": "magnetic ground state among collinear orders", "method": {"name": "r²SCAN+U (U = 1 eV on Ce, 2.4 eV on Ni and 1 eV on uranium)", "program": "dft", "known_error": "On oxides and halides with a U in our tests, it told rightly whether a magnet has a net moment or is an antiferromagnet in 158 of 184, missed measured ordered moments by 0.3 μB on average, and gave an order to 10 of 11 that really have none."}, "notes": ["The moments are spins alone, and a site's is that within a sphere whose radius is about 0.4 of its atom's shortest bond.", "The values with spin–orbit coupling rest on a further run, with no atom moved and the spins started along c. All the others leave it out.", "In our tests on oxides of divalent Mn or Ni, the gap in r²SCAN with a U was mostly too narrow, by up to 1.8 eV.", "With spin–orbit coupling a gap in r²SCAN+U is usually too narrow, so it needn't be nearer the real one than the gap without."], "caution": "Some of these results are doubtful; see the notes after them.", "values": {"magnetic_order": "ferromagnetic", "kind_of_order_is_decided_in_this_method": false, "net_moment_μB_per_formula_unit": 2.0, "magnetisation_T": 0.19, "site_moments_μB": {"Ce": 0.05, "Ni": 1.67, "O": 0.04}, "with_spin_orbit": {"sizes_of_spin_moments_μB": {"Ni": 1.67}, "net_spin_moment_μB_per_formula_unit": 2.0}, "without_it_on_the_same_k_points": {"sizes_of_spin_moments_μB": {"Ni": 1.67}, "net_spin_moment_μB_per_formula_unit": 2.0}, "list_of_orders": [{"order": "parallel spins", "energy_meV_per_magnetic_atom": 0}, {"order": "spins opposed in 2/3 of the Ni–Ni pairs at 5.30 Å and 2/3 at 5.87 Å", "energy_meV_per_magnetic_atom": 0.0}, {"order": "spins opposed in none of the Ni–Ni pairs at 5.30 Å and half at 5.87 Å", "energy_meV_per_magnetic_atom": 0.4}, {"order": "spins opposed in 2/3 of the Ni–Ni pairs at 5.30 Å and half at 5.87 Å", "energy_meV_per_magnetic_atom": 0.7}]}, "structure": {"cell": {"a": 5.296, "c": 10.03}, "sites": [["Ce", "2b", 0, 0, 0], ["Ni", "2c", "1/3", "2/3", 0.25], ["U", "2d", "2/3", "1/3", 0.25], ["O", "12i", -0.0008, 0.3441, 0.636]], "relaxed_in": "r²SCAN+U (U = 1 eV on Ce, 2.4 eV on Ni and 1 eV on uranium)", "starting_structure": "a calculated one from the Alexandria database"}, "ground_state": {"method": "r²SCAN+U", "program": "dft", "energy_above_hull_meV_per_atom": 66}, "notes_on_the_results": {"notes": ["By their coarse meshes of k-points, the list's energies can be several meV off.", "The lowest orders that were compared lie within 1 meV per magnetic atom of each other, so in this method the crystal would order only below about 10 K, if at all, unless other pairs of spins couple more strongly.", "The magnetic order is undecided, since the lowest states are too close to rank with confidence. One of them has opposed spins and no net moment, and the values are for another.", "This is the lowest state found from seven collinear starts. The list's distances and energies, per Ni, are from rougher runs with fewer k-points, on the structure relaxed from parallel spins. With the full k-points, and relaxed only where that promised a gain, the best other state lies 0.1 meV per Ni higher. In the rougher runs, an opposed order at +1.3 meV per Ni has a gap in r²SCAN+U that is 0.08 eV wider than parallel spins'. The list leaves out further states, from +0.7 up."]}}